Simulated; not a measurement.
{"formula": "GaAlN2", "space_group": "Pmc2_1", "property": "surface energy and band edges", "of": {"face": "(1 1 0)", "termination": "GaAlN2, with GaAlN2 at 0.91 Å beneath it as cut"}, "method": {"name": "r²SCAN on a slab, with HSE06 for the band edges that are marked so", "program": "dft", "known_error": "In our tests on ten faces, ionisation energies were on average 0.4 eV off in HSE06 and 0.8 in r²SCAN, and up to 1.1 and 1.7 too low (MgO), and seven faces' affinities 0.3 and 0.4 eV off on average, and up to 0.9 and 1.2; the surface energy is untested."}, "notes": ["The band edges are the crystal's own, and leave out the face's states in the gap.", "The cut breaks 6.3 Al–N (1.89 Å) and 6.3 Ga–N (1.94 Å) bonds per nm², for the two new faces together.", "The slab is bare and stoichiometric. A learned potential (PET-OMat) chose its cut and starting positions, from which r²SCAN relaxed it, with its middle held. A reconstruction may have been missed.", "The remaining notes are on the crystal's structure and ground state.", "The gap in r²SCAN is typically 20 to 30% too narrow, by our tests."], "structure": {"cell": {"a": 3.145, "b": 5.438, "c": 5.093}, "sites": [["Ga", "2a", 0, 0.1683, 0], ["Al", "2b", 0.5, 0.3342, 0.4995], ["N", "2a", 0, 0.1734, 0.385], ["N", "2b", 0.5, 0.3404, 0.8712]], "relaxed_in": "r²SCAN", "starting_structure": "an ordered model of a disordered alloy, made by putting other elements into a structure from the Materials Project or the Crystallography Open Database and relaxing it with the learned potential PET-OMat", "slab": {"atoms": 48, "thickness_A": 16.3, "surface_cell": {"a": 5.09, "b": 6.28, "gamma": 90.0}}}, "values": {"surface_energy_J_per_m2": 2.14, "ionisation_energy_eV": 6.14, "electron_affinity_eV": 2.58, "ionisation_energy_hse06_eV": 6.6, "electron_affinity_hse06_eV": 2.22, "gap_at_face_eV": 2.67, "filled_surface_states_above_valence_top_eV": 0.33, "empty_surface_states_below_conduction_bottom_eV": 0.56, "tensile_surface_stress_averaged_over_directions_N_per_m": -1.6, "outer_atoms_move_out_from_slab_middle_A": {"N": -0.04, "Al": -0.26, "Ga": -0.25}}, "ground_state": {"method": "r²SCAN", "program": "dft", "energy_above_hull_meV_per_atom": 3, "magnetic_order": "none"}, "run_times": {"this_property": ["The learned potential PET-OMat, first guess at the structure, which DFT may not use (8 atoms): 10 s on 4 vCPUs (Intel Xeon).", "The learned potential PET-OMat, screening and relaxations of candidate slabs, 3 runs (at most 128 atoms): from 32 s (1 face) to 5.2 min (13 faces) on 16 vCPUs, summing to 6.3 min.", "r²SCAN relaxation in a fixed cell, 6 runs (cell with vacuum): from 9 s (32 atoms, 12 k-points, 4 steps) to 17 s (48 atoms, 12 k-points, 4 steps) on 16 vCPUs (AMD EPYC), summing to 79 s.", "r²SCAN single point, 10 runs: from 6 s (8 atoms, 140 k-points) to 28 s (32 atoms, 16 k-points, cell with vacuum) on 4 vCPUs (AMD EPYC), summing to 2.7 min.", "r²SCAN single point, 3 runs (48 atoms, 16 k-points, cell with vacuum): 16 to 21 s each on 16 vCPUs (AMD EPYC), summing to 54 s.", "r²SCAN single point with band energies, 3 runs (cell with vacuum): from 17 s (32 atoms, 28 k-points, bands at 37 k-points) to 31 s (48 atoms, 16 k-points, bands at 28 k-points) on 16 vCPUs (AMD EPYC), summing to 78 s.", "r²SCAN single point with band energies, 2 runs (8 atoms, bands at 1 k-point): 5 s (72 k-points) and 5 s (108 k-points) on 4 vCPUs (AMD EPYC).", "HSE06 single point (8 atoms, 72 k-points): 6 s on 16 vCPUs (AMD EPYC).", "HSE06 single point, 3 runs (cell with vacuum): from 70 s (24 atoms, 12 k-points) to 1.9 min (32 atoms, 6 k-points) on 16 vCPUs, summing to 4.8 min.", "Together these used 4.1 vCPU-hours.", "These runs were for 3 cuts of its faces together."]}}